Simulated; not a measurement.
{"formula": "BaRh2Si9", "space_group": "C2/c", "property": "point defect", "of": {"defect": "In on Si's site", "site": ["Si", "8f", 0.0006, 0.3402, 0.5248]}, "method": {"name": "HSE06 supercell at one k-point, with the atoms held where r²SCAN left them after a search in PBEsol, and corrected for its size", "program": "VASP 6.6.1, with our DFT code for the band gap and the permittivities, and pydefect 0.10.1 for the correction"}, "notes": ["This method can miss carriers that trap themselves on low-spin Co in its oxides, so it may miss one on Rh here, and a shallow level may in truth be deep.", "Only the nearest neighbours are listed, so longer bonds may be left out.", "A shallow level's depth isn't the hybrid's own, since the model takes its mass and permittivity from the study in r²SCAN.", "The remaining notes are on the crystal's structure and ground state.", "In an intermetallic compound, boride, carbide or silicide of a transition metal, the gap in r²SCAN can be too wide as well as too narrow."], "caution": "Some of these results are doubtful; see the notes after them.", "values": {"host_band_gap_eV": 0.34, "stable_charges": [0, -1], "transition_levels": [{"charges": "0/-1", "above_valence_band_eV": 0.0, "below_conduction_band_eV": 0.34, "kind": "shallow acceptor"}]}, "structure": {"cell": {"a": 6.235, "b": 21.366, "c": 6.249, "beta": 90.36}, "sites": [["Ba", "4e", 0, 0.1869, 0.25], ["Rh", "4e", 0, 0.569, 0.25], ["Rh", "4e", 0, 0.9318, 0.25], ["Si", "4e", 0, 0.7504, 0.25], ["Si", "8f", 0.0006, 0.3402, 0.5248], ["Si", "8f", 0.1264, 0.0435, 0.1113], ["Si", "8f", 0.128, 0.4555, 0.3889], ["Si", "8f", 0.2267, 0.159, 0.7528]], "relaxed_in": "r²SCAN", "starting_structure": "a calculated one from the Materials Project"}, "ground_state": {"method": "r²SCAN", "program": "our DFT code", "energy_above_hull_meV_per_atom": 11, "magnetic_order": "none"}, "notes_on_the_results": {"notes": ["Charges from +1 to −1 were calculated, in a supercell of 96 atoms whose images lie 12.5 Å apart. There, at one mean-value k-point, away from Γ, VASP relaxed ten defect structures with PBEsol, and then, with r²SCAN, the best at each charge that the defect held. A relaxation stops, often at its first step in the second functional, once it is predicted to gain under 4 meV more in the first or 8 meV in the second, and that gain is counted. One that runs out of steps may have up to 50 meV left. The size correction (after Kumagai and Oba) uses a static permittivity of 30 to 45 by axis, from our DFT code's perturbation theory with r²SCAN. That functional gives this crystal a direct gap of only 0.30 eV, so the permittivity is a rough one, from a coarse k-mesh that avoids the points of high symmetry. Of three sites it is on the one that is lowest at a charge of −1, by 0.01 and 0.25 eV in PBEsol. Its other charges were started only there, and on another site its levels may differ. Of the five sites that Si has, only three were calculated.", "VASP then ran HSE06 on two of the defect's structures and on the perfect cell, with the atoms held. Those are the states that were stable in r²SCAN or might become so, and the hybrid hasn't tested any other charge. The valence-band top is the perfect cell's highest level, moved by r²SCAN's step from its k-point to the true top, and the gap of 0.3 eV is HSE06's by our DFT code.", "As the Fermi level rises through the gap, the defect's charge goes from 0 to −1. (0/−1) is shallow: no deeper state of its hole was found, and a hydrogen-like model with a calculated band mass of 0.33 free-electron masses binds it by under 0.01 eV. No positive state was found to be stable in the gap.", "Counting from the valence-band top, the study from r²SCAN's energies, in the same gap, has (0/−1) shallow, under 0.01 eV from the valence-band top by a hydrogen-like model.", "At a charge of −1, it has 5 Si at 2.52 to 2.88 Å and 1 Rh at 2.67 Å, where Si had 5 Si at 2.39 to 2.81 Å and 1 Rh at 2.40 Å.", "In HSE06 some of the charge is in a band at a charge of 0, so that state is left out.", "These further numbers aren't settled. A state at a charge of 0 isn't counted, since some of the charge is in a band. If it is counted, then by HSE06's own states, at 0 and −1, (0/−1) lies 0.12 eV above the valence-band top. The energy of so spread a hole depends on the cell. At its one k-point, the perfect crystal's highest filled level lies 0.13 eV below the valence-band top, and the hole gains up to 0.08 eV by exchange with itself."], "on_the_method": {"known_error": "Only two deep acceptors' levels were checked, which were 0.06 and 0.13 eV deeper than measured."}}, "run_times": {"this_property": ["Our DFT code, r²SCAN single point (24 atoms, 24 k-points): 6 s on 4 vCPUs (AMD EPYC 9R45).", "Our DFT code, HSE06 single point with band energies, 3 runs (24 atoms, 36 k-points): from 2.4 min (bands at 5 k-points) to 3.9 min (bands at 10 k-points) on 32 vCPUs, summing to 8.8 min.", "Our DFT code, r²SCAN single point with band energies (24 atoms, 48 k-points, bands at 4 k-points): 24 s on 4 vCPUs (Intel Xeon Platinum 8375C).", "Our DFT code, r²SCAN DFPT permittivity and Born charges with their ground state (24 atoms, 36 k-points): 35 min on 4 vCPUs (Intel Xeon).", "Our DFT code, r²SCAN DFPT Γ-point phonons with their ground state (24 atoms, 36 k-points): 3.8 min on one H100 GPU.", "pydefect, finite-size charge corrections, 10 runs: 2 to 3 s each on 4 vCPUs, summing to 23 s.", "Its runs, timed or not, include those on the perfect crystal, and the semilocal search for the defect's structures."]}}